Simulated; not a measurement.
{"formula": "YAlGe2", "space_group": "I4/mmm", "property": "optical response and colour of a metal", "method": {"name": "r²SCAN", "program": "dft", "known_error": "In our tests on 21 metals, its reflectance near 633 nm missed the measured one by 4 percentage points in the median, but by 19 to 28 in copper, TiN and AuAl₂, and in an earlier test by 38 in VN."}, "notes": ["The spectrum is that of independent particles, without local fields or spin–orbit coupling. The free electrons' damping isn't calculated, but taken as 0.1 eV. The transitions between bands are smeared by 0.1 eV, and their lifetimes, which would smooth peaks and dips, are left out.", "A reflectance is a flat surface's at normal incidence, and the colour is that of its mirror reflection in daylight. They and ε are means over polarisations. The film is free-standing and has that mean ε, and the sunlight is AM1.5G. The sphere is far smaller than the wavelength, and a value for a range is a mean over photon energy. The dip is the lowest clear local minimum from 390 to 750 nm, and its place is only rough.", "The lowest plasmon is taken as the first energy at which ε₁ rises through zero with an ε₂ under 2, or under 5 if that zero is sharp. The strongest peak of energy loss can lie far higher. Over 8 eV ε₁ often grazes zero, so the plasmon can be many eV wide, and another zero could have counted. Its energy hasn't been tested against measurement."], "structure": {"cell": {"a": 3.993, "c": 20.287}, "sites": [["Y", "4e", 0, 0, 0.1086], ["Al", "4d", 0, 0.5, 0.25], ["Ge", "4c", 0, 0.5, 0], ["Ge", "4e", 0, 0, 0.3322]], "relaxed_in": "r²SCAN", "starting_structure": "a calculated one from the Alexandria database"}, "values": {"unscreened_plasma_energy_of_free_electrons_eV": 4.17, "least_unscreened_plasma_energy_over_polarisations_eV": 2.53, "polarisation_of_plasmon_and_onset": "across c", "lowest_plasmon_eV": 15.78, "interband_onset_eV": null, "reflectance_percent": {"450 nm": 52, "550 nm": 53, "633 nm": 50, "650 nm": 49}, "permittivity_at_633_nm": {"ε1": 14, "ε2": 23}, "dip_in_reflectance": {"wavelength_nm": 690, "reflectance_percent": 47}, "interband_ε2": {"0.5 eV": 37, "0.75 eV": 39, "1 eV": 24, "1.25 eV": 20, "1.5 eV": 18, "2 eV": 24, "3 eV": 25, "5 eV": 11}, "colour_CIELAB": {"L*": 78, "a*": -1, "b*": 0, "C*": 1}, "sunlight_absorbed_by_an_opaque_piece_percent": 45, "daylight_through_a_10_nm_film_percent": 17, "width_of_hyperbolic_range_eV": 0.0, "absorption_of_a_small_sphere_in_water_um2_per_um3": {"400 to 700 nm": 9.4, "700 to 1350 nm": 5.4}, "mean_interband_ε2_from_800_to_2500_nm": 27}, "ground_state": {"method": "r²SCAN", "program": "dft", "energy_above_hull_meV_per_atom": 71, "magnetic_order": "none"}, "notes_on_the_results": {"notes": ["The free electrons' plasma energy is 4.17 eV (4.8 across c and 2.5 along c). The plasmon is given for light polarised across c, where the crystal conducts best. That polarisation's ε₁ first rises through zero at 1.49 eV, but with an ε₂ of 18 that is too damped to count as a plasmon. The lowest zero that is sharp, or has little loss, is the plasmon at 15.78 eV.", "Up to 8 eV, the mean ε₂ of the transitions between bands has local peaks of 40 at 0.6 eV, 26 at 2.2 eV and 27 at 3.2 eV. For light polarised across c, the ε₂ of the transitions between bands is already over 1 at 0.3 eV, the lowest energy that is looked at, so no onset is given. A clear window, in which it stays under 1 just above the plasmon, is looked for only where the plasmon lies under 5 eV.", "At 633 nm, depending on the polarisation, it reflects 47% across c and 56% along c, a contrast of 9 points.", "Between 0.5 and 5 eV, a small sphere of it in water absorbs with its most prominent peak at 1.71 eV, where its cross-section for each volume is 7.7 μm² per μm³ and ε is 3.3 + 15i for the polarisation that absorbs most. By 5 eV that cross-section has risen further, to 40. The sphere's plasmon needs ε₁ near −3.5 and a small ε₂.", "From 0.41 eV to 1.48 eV, ε₁ is negative for one polarisation and positive for another, and that is the widest of several such stretches. But to count as hyperbolic it has to be larger in size than ε₂ in both, and no such range is 0.05 eV wide. Within that stretch it comes nearest at 0.55 eV, where ε is −34 + 61i across c and 13 + 23i along c."]}, "run_times": {"this_property": ["r²SCAN single point with independent-particle optics (8 atoms, 512 k-points, 101 bands, k·p interpolation between the k-points): 86 s on 4 vCPUs (AMD EPYC)."]}}